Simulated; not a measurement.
{"material": "amorphous Si₂N₂O", "defect": "Pd in place of Si", "method": "These results are calculated by density functional theory, in the hybrid HSE06 unless a key names another functional. The film is modelled by 6 periodic cells, with no surface, which were chosen from 32 for a low energy, a wide gap and few dangling bonds. First the learned potential PET-MAD-S 1.6 quenched 1 from the melt at about 60 K/ps, with springs to keep hot anions from pairing; learned NEP potentials quenched 5 from the melt at about 4 K/ps and a chosen density, with springs against gas molecules, and the learned PET-MAD-S 1.6 annealed those. r²SCAN then aged each by keeping whichever of over 100 local disturbances lowered it, and r²SCAN+rVV10 relaxed it to zero stress. Plain r²SCAN then relaxed its atoms once more. Each site is a random Si atom of a cell. The film only relaxes about the defect, and isn't melted or annealed with it, so an impurity that was there during growth may be bonded otherwise. Our plane-wave PAW DFT code relaxed each charge at fixed volume and spin, first in r²SCAN (500 eV) from distorted starts and from the neighbouring charges' structures, and then in HSE06 (450 eV) from the best of those, at the k-point (¼, ¼, ¼), with Γ too for the band edges. Spin–orbit coupling and zero-point motion are left out. Charged cells have Kumagai and Oba's correction, and vertical levels that of Gake et al., both in our own code, with the film's dielectric constants from perturbation theory in r²SCAN, at Γ in one to three of its cells.", "known_error": "In our tests, mostly on vacancies, H and main-group guests in oxides and nitrides, a site's thermodynamic level in HSE06 moved by 0.05 eV in VASP at the same structures (root mean square), by 0.2 in a cell four times as large, and by 0.2 with 60% more starts, which moved a mean of six sites by 0.1. Most hardly moved, and a few by 1 eV or more. Those starts moved HSE06's vertical levels by 0.4 eV, and formation energies in both HSE06 and r²SCAN by 0.2, apart from two sites in Si₃N₄. Where we compared them, HSE06's gaps of such cells lay from about 1.5 eV under measured ones (SiO₂ and AlN) to about 1 over (Nb₂O₅), so whether a level near an edge is in a real film's gap isn't settled.", "check_against_measurements": "We found no measured level of an identified defect in an amorphous nitride. In HSE06, eleven vertical levels in amorphous oxides were 0.9 eV from measured absorption, photoemission and detrapping energies (root mean square), which misses our bar of 0.6, though an absorption also has the attraction that these leave out. The error in a change was 1.2 eV, against 2.1 for predicting none. HSE06's thermodynamic levels in two silicate glasses failed against redox potentials in melts: under 80% of pairs were in order, and changes were worse than predicting none. A melt compensates each charge and these cells don't, and the errors follow the defect's charge, by about 1 eV for each unit.", "definitions": "A level is the Fermi level at which two relaxed charges are equal in energy, whatever barrier lies between them. A vertical level keeps the atoms of its first charge, and has no attraction between electron and hole. Each method's edges are its own highest filled and lowest empty levels of the same cell with nothing added. They can be tail states, and they and the film's own traps can lie on the miscoordinated atoms that a fast quench leaves. U is the level at which a charge gains an electron less that at which it loses one. It is given only at sites where every carrier is on or beside the defect, and the spin on the Pd changes in both steps with no bond between anions made or broken, so its mean needn't be the difference of the mean levels. A carrier counts as spread if under about half of it lies in a sphere of 15 atoms' volume. So small a cell can't hold a shallow, hydrogen-like state. A state with no unpaired electron is spin-restricted. Each method has its own state of each charge, which is the lowest that it found, except that one with a spread carrier has to be 0.7 eV lower to count, and one with a carrier trapped elsewhere 0.5 eV. Charges that weren't tried can be lower, as the film itself can trap further carriers. A bond is any contact within 0.45 Å of the covalent radii's sum that no third atom bridges at over 80°. Formation energies have the Fermi level at the method's own valence edge, and exchange atoms with fcc Pd and Si. They leave out what the glass itself gained, where undoing the defect shows a gain. If the Pd held all the change, its formal valence would be the charge plus 4. An atom's spin or share is that in its Voronoi cell.", "charges_tried": ["+1", "0", "−1", "−2"], "charges_left_out_as_too_large_for_the_cell": ["−3", "−4"], "site": "5 of 6", "place_angstrom": [7.42, 7.27, 5.51], "bonds_of_the_Si_that_was_there_in_r2scan": "N at 1.73, N at 1.74, N at 1.75, N at 1.76 Å", "the_host_cells_atoms_by_number_of_bonds_in_r2scan": {"N": {"2": 1, "3": 41, "4": 2}, "O": {"2": 22}, "Si": {"4": 43, "5": 1}}, "structure_before_relaxing_made_from_the_r2scan_host": {"lattice_angstrom": [[11.337, 0.254, -0.166], [0.25, 10.984, -0.148], [-0.163, -0.148, 10.613]], "positions_angstrom": {"N1": [8.77, 9.13, 2.86], "N2": [8.17, 6.69, 4.06], "N3": [2.21, 6.44, 2.21], "N4": [10.74, 3.15, 1.56], "N5": [10.92, 9.67, 0.27], "N6": [0.51, 2.91, 10.1], "N7": [9.17, 7.46, 9.51], "N8": [11.46, 5.09, 3.51], "N9": [9.17, 4.62, 10.14], "N10": [5.64, 9.97, 2.73], "N11": [2.77, 4.83, 10.33], "N12": [8.68, 7.69, 6.68], "N13": [3.48, 1.18, 2.65], "N14": [6.34, 8.63, 5.38], "N15": [10.79, 10.63, 2.88], "N16": [7.32, 0.22, 6.13], "N17": [9.13, 4.55, 5.44], "N18": [8.39, 0.29, 0.86], "N19": [7.36, 4.24, 8.06], "N20": [2.13, 9.41, 2.17], "N21": [6.39, 2.25, 1.66], "N22": [6.63, 4.73, 0.22], "N23": [3.69, 10.61, 0.24], "N24": [2.83, 3.4, 8.26], "N25": [6.66, 5.74, 5.85], "N26": [4.66, 9.15, 8.93], "N27": [-0.02, 8.02, 7.86], "N28": [7.24, 9.33, 8.19], "N29": [7.6, 2.59, 5.81], "N30": [10.2, 1.32, 5.37], "N31": [10.31, 1.21, 9.96], "N32": [4.44, 4.2, 2.03], "N33": [9.78, 2.94, 7.61], "N34": [3.45, 2.3, 0.21], "N35": [5.73, 0.41, 10.11], "N36": [-0.3, 5.66, 1.09], "N37": [4.19, 8.08, 0.94], "N38": [4.15, 10.43, 4.59], "N39": [1.0, 0.55, 1.45], "N40": [5.65, 1.64, 4.31], "N41": [7.08, 4.03, 3.27], "N42": [8.21, 1.09, 3.54], "N43": [3.41, 0.74, 8.56], "N44": [2.04, 3.66, 2.07], "O45": [8.64, 6.83, 1.38], "O46": [0.62, 1.98, 3.82], "O47": [2.84, 9.79, 6.75], "O48": [6.75, 6.8, 8.35], "O49": [4.02, 7.91, 3.65], "O50": [6.67, 9.06, 0.22], "O51": [5.06, 2.29, 6.97], "O52": [0.52, 1.46, 7.72], "O53": [2.27, 8.54, 9.3], "O54": [2.73, 1.44, 6.12], "O55": [5.36, 10.58, 6.89], "O56": [0.43, 7.13, 10.02], "O57": [11.25, 7.84, 2.88], "O58": [0.29, 3.57, 5.98], "O59": [11.05, 6.5, 5.73], "O60": [10.46, 8.98, 5.14], "O61": [1.41, 10.69, 4.75], "O62": [4.72, 5.31, 7.98], "O63": [9.66, 9.9, 8.8], "O64": [2.25, 6.2, 8.05], "O65": [7.69, 2.3, 9.94], "O66": [6.42, 7.59, 2.35], "Si67": [3.5, 2.73, 1.89], "Si68": [10.39, 7.86, 6.36], "Si69": [8.01, 7.57, 2.63], "Si70": [0.58, 3.35, 2.93], "Si71": [7.11, 1.43, 0.35], "Si72": [10.76, 5.04, 5.11], "Si73": [2.3, 3.22, 9.9], "Si74": [8.93, 10.81, 2.35], "Si75": [6.29, 5.47, 7.53], "Si76": [9.74, 10.73, 10.17], "Si77": [7.59, 3.95, 9.79], "Si78": [2.58, -0.01, 1.77], "Si79": [4.69, 0.44, 3.59], "Si80": [3.08, 7.94, 2.29], "Si81": [6.16, 4.05, 1.64], "Si82": [10.33, 8.99, 3.55], "Si83": [6.17, 1.63, 5.98], "Si84": [8.44, 3.68, 6.85], "Si85": [0.15, 1.75, 0.7], "Si86": [1.32, 7.36, 8.69], "Si87": [10.75, 4.36, 0.34], "Si88": [8.49, 1.17, 5.27], "Si89": [0.49, 6.15, 2.53], "Si90": [9.52, 6.41, 0.11], "Si91": [6.78, 9.85, 6.6], "Si92": [10.94, 2.48, 6.42], "Si93": [6.19, 9.74, 9.46], "Si94": [2.82, 10.85, 5.51], "Si95": [10.83, 2.22, 8.73], "Si96": [6.92, 2.29, 3.3], "Si97": [4.01, 0.77, 10.15], "Si98": [7.69, 5.04, 4.53], "Si99": [-0.05, 0.58, 4.32], "Si100": [3.54, 8.89, 10.19], "Si101": [3.5, 2.04, 7.45], "Si102": [8.02, 7.8, 8.29], "Si103": [5.09, 9.05, 4.19], "Si104": [0.59, 9.96, 1.65], "Si105": [10.56, 8.5, 9.36], "Si106": [3.0, 5.06, 1.48], "Si107": [4.04, 10.19, 7.76], "Si108": [3.27, 5.05, 8.63], "Si109": [5.71, 8.76, 1.49], "Pd110": [7.42, 7.27, 5.51]}}, "gap_in_hse06_ev": 4.71, "gap_in_r2scan_ev": 3.81, "levels": [{"charges": "+1/0", "above_valence_edge_in_hse06_ev": 0.43, "below_conduction_edge_in_hse06_ev": 4.28, "above_valence_edge_in_r2scan_ev": -0.31}, {"charges": "0/−1", "above_valence_edge_in_hse06_ev": 1.12, "below_conduction_edge_in_hse06_ev": 3.59, "above_valence_edge_in_r2scan_ev": 0.71}, {"charges": "−1/−2", "above_valence_edge_in_hse06_ev": 2.38, "below_conduction_edge_in_hse06_ev": 2.33, "above_valence_edge_in_r2scan_ev": 1.95}], "vertical_levels": [{"from_charge": "+1", "to_charge": "0", "above_valence_edge_in_hse06_ev": 1.83, "below_conduction_edge_in_hse06_ev": 2.88}, {"from_charge": "0", "to_charge": "−1", "above_valence_edge_in_hse06_ev": 2.07, "below_conduction_edge_in_hse06_ev": 2.64}, {"from_charge": "−1", "to_charge": "0", "above_valence_edge_in_hse06_ev": 0.21, "below_conduction_edge_in_hse06_ev": 4.51}, {"from_charge": "−1", "to_charge": "−2", "above_valence_edge_in_hse06_ev": 3.21, "below_conduction_edge_in_hse06_ev": 1.51}, {"from_charge": "−2", "to_charge": "−1", "above_valence_edge_in_hse06_ev": 1.62, "below_conduction_edge_in_hse06_ev": 3.09}], "u_by_charge_in_hse06_ev": {"−1": 1.26}, "states_in_hse06": [{"charge": "+1", "unpaired_electrons": 1, "carriers": "on or beside the defect", "lowest_of_the_charges_tried_at_fermi_levels": "below 0.43 eV", "formation_energy_in_r2scan_ev": 8.26, "correction_included_in_hse06_ev": 0.39, "bonds_of_the_added_Pd": "N at 1.95, N at 2.02, N at 2.11, N at 2.31 Å", "new_bonds_between_anions": ["N2–N17 at 1.36 Å"], "atoms_with_most_spin": [{"atom": "Pd110", "spin": 0.29}, {"atom": "N2", "spin": 0.23, "from_the_added_atom_angstrom": 2.0, "bonds": "N at 1.36, Si at 1.75, Pd at 2.02 Å"}, {"atom": "N17", "spin": 0.19, "from_the_added_atom_angstrom": 2.8, "bonds": "N at 1.36, Si at 1.76, Si at 1.78 Å"}, {"atom": "N12", "spin": 0.18, "from_the_added_atom_angstrom": 2.3, "bonds": "Si at 1.75, Si at 1.78, Si at 1.90, Pd at 2.31 Å"}], "other_minima": [{"uncorrected_energy_over_this_in_hse06_ev": 0.28, "unpaired_electrons": 3, "carriers": "some trapped elsewhere in the film"}, {"uncorrected_energy_over_this_in_hse06_ev": 0.44, "unpaired_electrons": 1}, {"uncorrected_energy_over_this_in_hse06_ev": 0.9, "unpaired_electrons": 3}, {"uncorrected_energy_over_this_in_hse06_ev": 1.13, "unpaired_electrons": 5, "carriers": "some trapped elsewhere in the film"}, {"uncorrected_energy_over_this_in_hse06_ev": 1.19, "unpaired_electrons": 3}, {"uncorrected_energy_over_this_in_hse06_ev": 1.72, "unpaired_electrons": 5, "carriers": "some trapped elsewhere in the film"}], "unpaired_electrons_tried_in_either_method": [1, 3, 5], "starts": {"HSE06": 10, "r²SCAN": 21}, "largest_force_ev_per_angstrom": 0.012, "relaxed_positions_of_atoms_that_moved_over_0.15_angstrom": {"N2": [8.21, 6.39, 4.0], "N8": [11.64, 5.18, 3.45], "N12": [8.65, 8.19, 6.7], "N14": [6.38, 8.75, 5.27], "N16": [7.45, 0.24, 6.28], "N17": [8.91, 5.27, 4.32], "N19": [7.02, 3.93, 8.57], "N21": [6.21, 2.07, 1.76], "N22": [6.73, 4.75, 0.65], "N25": [7.14, 4.99, 6.35], "N29": [7.91, 2.75, 5.7], "N33": [9.55, 2.99, 7.72], "N38": [4.04, 10.33, 4.52], "N40": [5.6, 1.32, 4.46], "N41": [6.75, 3.73, 3.48], "O48": [6.91, 6.68, 8.39], "O52": [0.38, 1.76, 7.65], "O55": [5.43, 10.64, 6.75], "O58": [-0.43, 3.71, 5.8], "O59": [10.78, 6.63, 5.68], "O60": [10.61, 9.12, 5.13], "O65": [7.8, 2.28, 10.35], "Si68": [10.37, 8.06, 6.36], "Si71": [7.08, 1.32, 0.49], "Si72": [10.61, 5.31, 4.8], "Si75": [6.29, 5.28, 7.88], "Si77": [7.58, 3.89, 10.21], "Si79": [4.58, 0.33, 3.55], "Si81": [6.06, 3.92, 1.86], "Si83": [5.84, 0.98, 6.14], "Si84": [8.0, 3.54, 7.26], "Si91": [7.34, 9.55, 6.53], "Si92": [10.62, 2.59, 6.41], "Si96": [6.74, 2.01, 3.37], "Si98": [7.56, 4.23, 4.84], "Pd110": [7.06, 6.95, 5.57]}}, {"charge": "0", "unpaired_electrons": 0, "carriers": "on or beside the defect", "lowest_of_the_charges_tried_at_fermi_levels": "above 0.43 eV and below 1.12 eV", "formation_energy_in_r2scan_ev": 7.94, "bonds_of_the_added_Pd": "N at 1.91, N at 1.92, N at 2.01, N at 2.07 Å", "other_minima": [{"uncorrected_energy_over_this_in_hse06_ev": 0.14, "unpaired_electrons": 2}, {"uncorrected_energy_over_this_in_hse06_ev": 0.45, "unpaired_electrons": 0}, {"uncorrected_energy_over_this_in_hse06_ev": 0.6, "unpaired_electrons": 4, "carriers": "some trapped elsewhere in the film"}, {"uncorrected_energy_over_this_in_hse06_ev": 0.77, "unpaired_electrons": 2}], "unpaired_electrons_tried_in_either_method": [0, 2, 4], "starts": {"HSE06": 5, "r²SCAN": 25}, "largest_force_ev_per_angstrom": 0.036, "relaxed_positions_of_atoms_that_moved_over_0.15_angstrom": {"N2": [8.25, 6.44, 3.95], "N12": [8.77, 7.91, 6.67], "N14": [6.24, 8.85, 5.41], "N25": [6.64, 5.41, 5.74], "O48": [6.79, 6.79, 8.13], "O60": [10.61, 9.0, 5.1], "Si98": [7.77, 4.86, 4.46], "Pd110": [7.22, 7.22, 5.48]}}, {"charge": "−1", "unpaired_electrons": 1, "carriers": "on or beside the defect", "lowest_of_the_charges_tried_at_fermi_levels": "above 1.12 eV and below 2.38 eV", "formation_energy_in_r2scan_ev": 8.66, "correction_included_in_hse06_ev": 0.12, "bonds_of_the_added_Pd": "N at 1.97, N at 2.04, N at 2.07, N at 2.12 Å", "atoms_with_most_spin": [{"atom": "Pd110", "spin": 0.48}, {"atom": "N25", "spin": 0.24, "from_the_added_atom_angstrom": 2.1, "bonds": "Si at 1.76, Si at 1.77, Pd at 2.07 Å"}, {"atom": "N12", "spin": 0.16, "from_the_added_atom_angstrom": 2.1, "bonds": "Si at 1.69, Si at 1.69, Pd at 2.12 Å"}], "other_minima": [{"uncorrected_energy_over_this_in_hse06_ev": 0.34, "unpaired_electrons": 3}], "unpaired_electrons_tried_in_either_method": [1, 3], "starts": {"HSE06": 2, "r²SCAN": 18}, "largest_force_ev_per_angstrom": 0.022, "relaxed_positions_of_atoms_that_moved_over_0.15_angstrom": {"N2": [8.48, 6.4, 3.82], "N12": [8.81, 7.88, 6.64], "N14": [5.94, 8.71, 5.63], "N25": [6.6, 5.54, 5.67], "O45": [8.58, 6.94, 1.16], "O48": [6.81, 6.79, 8.18], "O55": [5.36, 10.77, 6.99], "O60": [10.65, 8.97, 5.08], "Si69": [8.09, 7.46, 2.57], "Si103": [4.93, 9.08, 4.31], "Pd110": [7.35, 7.41, 5.18]}}, {"charge": "−2", "unpaired_electrons": 0, "carriers": "on or beside the defect", "lowest_of_the_charges_tried_at_fermi_levels": "above 2.38 eV", "formation_energy_in_r2scan_ev": 10.61, "correction_included_in_hse06_ev": 0.79, "bonds_of_the_added_Pd": "N at 1.98, N at 2.05, N at 2.21, N at 2.29 Å", "other_minima": [{"uncorrected_energy_over_this_in_hse06_ev": 0.08, "unpaired_electrons": 2}], "unpaired_electrons_tried_in_either_method": [0, 2], "starts": {"HSE06": 2, "r²SCAN": 16}, "largest_force_ev_per_angstrom": 0.031, "relaxed_positions_of_atoms_that_moved_over_0.15_angstrom": {"N2": [8.51, 6.39, 3.81], "N7": [9.22, 7.44, 9.37], "N12": [8.84, 7.93, 6.63], "N14": [5.87, 8.68, 5.65], "N25": [6.52, 5.4, 5.69], "O45": [8.59, 6.97, 1.15], "O48": [6.84, 6.76, 8.16], "O55": [5.39, 10.77, 6.98], "O60": [10.69, 8.98, 5.07], "Si69": [8.1, 7.45, 2.58], "Si75": [6.3, 5.44, 7.37], "Si102": [8.07, 7.81, 8.11], "Si103": [4.91, 9.07, 4.32], "Pd110": [7.32, 7.47, 5.08]}}]}